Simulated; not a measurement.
{"material": "amorphous SiO₂/largely crystalline HfO₂ with an oxide layer of 75% Al and 25% Te", "family": "dipole layers between amorphous silica and largely crystalline hafnia", "design": {"dopant": "Al", "codopant": "Te", "share": 25}, "added_cations_1e14_per_cm2": {"Al": 5.44, "Te": 1.81}, "method": "Learned potentials made this structure. NEP89 quenched the two films, and PET-MAD relaxed them, and then, with every mass set to 25 u, melted the middle of the stack at 5000 K, held it at 3200 K for 4.5 ps, cooled it to 1400 K in 9 ps and then to 100 K, and relaxed it. r²SCAN in our DFT code at 500 eV (PAW, Γ point, dipole correction) then relaxed it for up to 12 steps, towards 0.12 eV/Å. Atoms tagged 0 stayed where the potentials put them, and those tagged 2 moved as one body. The undoped stacks' and crystalline oxides' values were calculated beforehand in our DFT code, with the same PAW files. A threshold shift is the vacuum step of a blank, which is the same stack with a layer of HfO₂, less this stack's.", "check_against_measurements": {"summary": "This method missed its check against measured shifts twice. At first, against the stack with no layer, only three of La, Al, Y, Mg and Sc had the right sign, where four were asked. The blank was brought in after that, and Ti, Ta, Sr and three lanthanides were tried, the last with Y standing in for them in the melt. Differences between layers were then 0.32 V off (root mean square), where 0.25 was allowed and predicting no change gives 0.44. Against the blank, ten of the 11 shifts were too negative, and two of the three measured as positive weren't reproduced. The most negative shift was about twice the largest reported for it, and for the four new elements with negative measured shifts, differences were no better than predicting none. So the check supports a large change's direction, and not its size. Most measured doses are unknown, and two values are inferred from abstracts. The other elements, and the gap, thickness and energy, are unchecked.", "properties": {"threshold shift": {"bar": "missed, with differences between layers 0.32 V off, where 0.25 was allowed and predicting no change gives 0.44, and two of three measured positive shifts not reproduced", "least_change_taken_as_resolved": "0.75 V"}}}, "limits": "There is no silicon channel, gate metal or fixed charge, and the layer was put at the interface by hand. The potentials have no explicit long-range electrostatics. PET-MAD's energies favour large dipoles more than r²SCAN's do, so it probably exaggerates differences between layers. The slab's free faces can set its gap. The melt's height is fixed by an assumed volume for each oxide, which the added thickness mostly repeats.", "zero_of_the_shifts": "The blank only adds HfO₂ to HfO₂, which should shift nothing, yet its vacuum step lies 0.26 ± 0.05 V from that of the stack with no layer, for an unknown cause. So the zero of these shifts is unsure by about that much, and those from the blank were mostly more negative than the measured ones. This layer's mean shift is negative from the blank and positive from the stack with no layer, so the calculation doesn't show which way it moves a threshold.", "cells": 127, "threshold_shift_V": {"mean": -0.056, "standard_error": 0.079}, "added_thickness_angstrom": {"mean": 2.393, "standard_error": 0.024}, "slab_gap_r2SCAN_plus_HSE06_opening_eV": {"mean": 4.58, "standard_error": 0.06}, "energy_per_cation_from_crystalline_oxide_eV": {"mean": 0.23, "standard_error": 0.033}, "single_cells_shifts_V": [-0.58, 0.07, -0.62, -0.4, -0.78, 1.4, -1.9, -0.35, 0.06, -1.08, -0.41, 0.28, 1.44, 0.1, 1.54, 0.31, 0.71, -0.24, 2.03, 1.37, -0.96, 0.42, 1.11, -0.66, -0.63, -0.98, 0.37, -1.47, -2.2, -1.74, 0.88, -0.76, -0.57, 0.11, 1.36, -0.88, 0.99, -0.17, -1.15, -1.0, 0.45, -0.28, -0.19, -1.02, 0.62, 0.67, -0.63, 1.33, -1.04, 0.01, -0.07, 0.6, -1.17, 1.13, 0.81, -0.07, 1.19, -0.99, -0.63, -0.19, -0.83, -0.88, 0.03, 0.16, 1.14, 1.26, 0.89, -0.78, -0.43, 0.38, 0.29, 0.2, -0.19, -0.35, -1.09, 0.77, 0.67, -0.88, -0.57, -0.65, -0.63, -0.68, 0.44, -1.28, -0.37, 0.64, 0.03, -0.63, 0.24, 2.48, 0.85, 1.88, -0.59, 0.99, 0.05, -0.61, 0.2, -0.87, -2.3, -0.99, -0.17, 1.13, 0.72, 0.31, -0.78, -0.55, -0.27, -0.22, -0.85, -0.03, -0.5, 0.47, 0.08, -0.5, -0.49, 0.04, -0.75, -0.36, -1.74, 0.93, 0.98, 1.55, -0.0, -0.31, 0.31, 0.39, -0.13], "report": "Means over 127 cells, each ± its standard error. Learned potentials melted, quenched and relaxed them, and r²SCAN relaxed their middles further.\nLeft out: 1 because the gap was under 0.2 eV.\nThreshold shift from the blank: −0.06 ± 0.08 V. Single cells scatter by 0.89 V, with quartiles of −0.64, −0.17 and +0.53 V.\nThat is a dipole of −0.02 ± 0.03 D for each added cation, counted positive where the hafnia's side is positive.\nFrom the stack with no layer, the shift would be +0.21 ± 0.08 V. The check against measurements didn't settle which zero is better. The two zeros give opposite signs here.\nFormal ionic charges on the same atoms, with no electronic screening, would give −2.91 ± 0.36 V from the blank.\nIn 4 of the cells, HSE06 at fixed atoms moves the shift by −0.04 ± 0.01 V. That isn't included.\nMeasured with Al alone, in other stacks: +40 mV for each 10¹⁴/cm² (Suarez-Segovia et al., IEEE Electron Device Letters), and +0.12 V for 0.56 nm of its oxide (Zheng et al., IEEE Transactions on Electron Devices, 2022).\nNo measured shift was compared for Te.\nAl: effective coordination number 4.1, with Al–O bonds of 1.79 Å. Of its oxygens, 34% also bind Si and 59% Hf. Its depths have a standard deviation of 2.0 Å.\nTe: effective coordination number 3.2, with Te–O bonds of 1.91 Å. Of its oxygens, 26% also bind Si and 51% Hf. Its depths have a standard deviation of 1.8 Å.\nAgainst the stack with no layer, Si–O–Si bridges change by −1.4 ± 0.2 a cell, and oxygens on just one Si by +2.9 ± 0.4. Against the blank, whose HfO₂ itself opens about two bridges, they change by +0.6 ± 0.2 and −1.2 ± 0.4.\nThickness added to the stack with no layer: +2.39 ± 0.02 Å. The melt was held 2.31 Å taller, by an assumed 31.8 Å³ for each added cation with its oxygen, so this thickness mostly repeats an input.\nGap of the whole slab: 4.58 ± 0.06 eV, against 5.09 in the blank. It is r²SCAN's mean of 3.51 eV, plus the 1.07 eV that HSE06 adds in 4 of the cells.\nIn r²SCAN the highest filled state lies 94% on O, with 31% in the two unmelted outer layers. In r²SCAN the lowest empty state lies 44% on O, 37% on Te, 15% on Hf, with 15% in the two unmelted outer layers. A state's shares are as our DFT code divides it among the atoms, and another division would give other shares.\nEnergy to take in a cation from Al₂O₃ (space group 167, relaxed in r²SCAN in VASP) and TeO₂ (space group 61, relaxed in r²SCAN in VASP): +0.23 ± 0.03 eV. It includes what the fast quench leaves in the glass.\nr²SCAN's root mean square force on the melted atoms was 0.21 eV/Å before it relaxed them. The largest force left in a cell has a median of 0.10 eV/Å, and is at most 1.76.", "run_times": ["melt and quench of 2 cells with the learned potential PET-MAD, 64 runs (165 atoms): 1,908 to 4,987 s each on 4 vCPUs (AMD EPYC, Intel Xeon).", "r²SCAN relaxation in our DFT code, 128 runs (165 atoms): 108 to 736 s each on 16 vCPUs (AMD EPYC, Intel Xeon).", "HSE06 single point in our DFT code, 4 runs (165 atoms): 373 to 729 s each on 16 vCPUs (AMD EPYC, Intel Xeon)."]}